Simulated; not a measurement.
{"formula": "SbO(SO4)", "space_group": "P-1", "property": "surface energy and band edges", "of": {"face": "(0 0 1)", "termination": "half a plane of Sb, with O at 0.42 Å beneath it as cut"}, "method": {"name": "r²SCAN on a slab, with HSE06 for the band edges that are marked so", "program": "dft", "known_error": "In our tests on ten faces, ionisation energies were on average 0.4 eV off in HSE06 and 0.8 in r²SCAN, and up to 1.1 and 1.7 too low (MgO), and seven faces' affinities 0.3 and 0.4 eV off on average, and up to 0.9 and 1.2; the surface energy is untested."}, "notes": ["The band edges are the crystal's own, and leave out the face's states in the gap.", "The cut leaves half of one plane on each side, and a face that ends in a whole plane can have very different values.", "The cut breaks 10.2 Sb–O (1.86 to 2.11 Å) bonds per nm², for the two new faces together.", "The slab is bare and stoichiometric. A learned potential (PET-OMat) chose its cut and starting positions, from which r²SCAN relaxed it, with its middle held. A reconstruction may have been missed.", "The values leave out spin–orbit coupling.", "The remaining notes are on the crystal's structure and ground state.", "The gap in r²SCAN is typically 20 to 30% too narrow, by our tests."], "caution": "Some of these results are doubtful; see the notes after them.", "values": {"surface_energy_J_per_m2": 0.2, "ionisation_energy_eV": 6.86, "electron_affinity_eV": 4.5, "ionisation_energy_hse06_eV": 7.41, "electron_affinity_hse06_eV": 4.31, "gap_at_face_eV": 1.5, "filled_surface_states_above_valence_top_eV": 0.37, "empty_surface_states_below_conduction_bottom_eV": 0.5, "tensile_surface_stress_averaged_over_directions_N_per_m": 1.6, "outer_atoms_move_out_from_slab_middle_A": {"Sb": -0.26}}, "structure": {"cell": {"a": 5.172, "b": 5.684, "c": 7.596, "alpha": 67.92, "beta": 70.12, "gamma": 87.89}, "sites": [["Sb", "1a", 0, 0, 0], ["Sb", "1b", 0, 0, 0.5], ["S", "2i", 0.4087, 0.6263, 0.2353], ["O", "2i", 0.0981, 0.9508, 0.758], ["O", "2i", 0.3073, 0.77, 0.0644], ["O", "2i", 0.2821, 0.3309, 0.8555], ["O", "2i", 0.3072, 0.7179, 0.4006], ["O", "2i", 0.3337, 0.3542, 0.3036]], "relaxed_in": "r²SCAN", "starting_structure": "a calculated one from the Alexandria database", "slab": {"atoms": 84, "thickness_A": 19.8, "surface_cell": {"a": 7.82, "b": 7.54, "gamma": 84.6}}}, "ground_state": {"method": "r²SCAN", "program": "dft", "energy_above_hull_meV_per_atom": 64, "magnetic_order": "none"}, "notes_on_the_results": {"notes": ["Relaxing forms new Sb–O bonds of 2.04 Å in place of severed ones.", "It moves O atoms by up to 1.6 Å, so the values are of a face that has rearranged, and may no longer end as it was cut.", "The surface energy isn't converged with thickness: a thinner slab gives 0.14 J/m².", "The surface stress isn't converged with thickness: a thinner slab gives 1.2 N/m."]}, "run_times": {"this_property": ["The learned potential PET-OMat, first guess at the structure, which DFT may not use (14 atoms): 15 s on 4 vCPUs (AMD EPYC).", "The learned potential PET-OMat, screening and relaxations of candidate slabs, 3 runs (at most 128 atoms): from 2.1 min (1 face) to 14 min (14 faces) on 16 vCPUs (AMD EPYC), summing to 19 min.", "r²SCAN relaxation in a fixed cell, 6 runs (cell with vacuum): from 17 s (28 atoms, 12 k-points, 7 steps) to 74 s (84 atoms, 9 k-points, 10 steps) on 16 vCPUs (AMD EPYC), summing to 4.2 min.", "r²SCAN single point, 9 runs: from 7 s (42 atoms, 6 k-points, cell with vacuum) to 32 s (84 atoms, 9 k-points, cell with vacuum) on 16 vCPUs, summing to 2.4 min.", "r²SCAN single point, 3 runs: from 10 s (14 atoms, 60 k-points) to 17 s (28 atoms, 6 k-points, cell with vacuum) on 4 vCPUs (AMD EPYC), summing to 37 s.", "r²SCAN single point with band energies, 3 runs (cell with vacuum): from 34 s (42 atoms, 12 k-points, bands at 29 k-points) to 68 s (70 atoms, 12 k-points, bands at 29 k-points) on 16 vCPUs (AMD EPYC), summing to 2.8 min.", "r²SCAN single point with band energies, 2 runs (14 atoms, bands at 1 k-point): 9 s (45 k-points) and 10 s (48 k-points) on 4 vCPUs (AMD EPYC).", "HSE06 single point with band energies (14 atoms, 48 k-points, bands at 5 k-points): 27 s on 16 vCPUs (AMD EPYC).", "HSE06 single point, 3 runs (cell with vacuum): from 29 s (28 atoms, 6 k-points) to 57 s (42 atoms, 6 k-points) on 16 vCPUs (AMD EPYC), summing to 2.0 min.", "Together these used 8.4 vCPU-hours.", "These runs were for 3 cuts of its faces together."]}}